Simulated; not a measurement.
{"material": "amorphous Pr₀.₉Hf₀.₁O₁.₅₅ on InGaAs₂", "family": "amorphous insulators on silicon, germanium and other cubic channels", "design": {"channel": "InGaAs2", "host": "Pr", "guest": "Hf", "share": 0.1, "nitrogen": 0}, "what": "one periodic stack of amorphous Pr₀.₉Hf₀.₁O₁.₅₅ and InGaAs₂(001), with two interfaces", "formula": "Ga24Hf5In24Pr46As40O91", "method": "A stack is periodic, with two abrupt interfaces on InGaAs₂(001), and has no native oxide, interlayer, hydrogen or fixed charge. Both of the channel's faces end in Ga and In. The insulator has just enough extra anions to take the electrons of the faces' cut bonds. The channel is an unstrained, ordered cell of eight atoms, and not a random alloy. The insulator was melted and quenched between the faces by the learned potential PET-MAD, with every mass set to 25 u, under restraints that keep the channel whole, its back bonds free of anions, the anions apart and the film unpolarised. Then r²SCAN relaxed it for up to about eight steps at one k-point, with the channel's inner planes held, and lined up the two sides by the potentials at their atoms. The insulator's edges are medians over 6 cells of the glass alone, which PET-MAD quenched and r²SCAN relaxed. They are from PBE0 with 1/ε∞ of exact exchange, in one snapshot of PET-MAD's zero-point and 300 K vibrations. The channel's edges are HSE06's at r²SCAN's lattice, with the valence edge raised as spin–orbit coupling raises r²SCAN's. The code is our DFT code, but for the channel's lattice and spin–orbit shift and the glass's ε∞, which are VASP's.", "check_against_measurements": {"summary": "This method failed its check, against internal photoemission from one group on 12 channels and photoemission from seven groups on silicon. Between channels, a change in the insulator's conduction edge over the channel's valence edge was 0.68 eV off (root mean square), where 0.5 was allowed and predicting no change gives 0.70. A change of insulator was 0.69 eV off for electrons, against 0.64, and 0.87 for holes, against 0.92. Without silica, both were about twice as far off as predicting no change. Against internal photoemission, the conduction edges of insulators other than silica lay 0.5 eV too low on silicon, on average, and 0.5 eV too high on germanium. Barriers for holes were 0.7 eV too high on average, and Al₂O₃'s and HfO₂'s on silicon 0.9 to 2.3 eV too high. Nine of the alloy channels weren't compared, SiGe among them. The channel's gap, which the barrier for electrons subtracts, is unchecked, as are the density, the permittivity and the bonds.", "properties": {}}, "known_limit": "Where our DFT code holds a lanthanide's 4f shell in the core, it uses pslibrary's PAW files with an added f projector. That projector was set by agreement with VASP, so a repeat in VASP isn't wholly independent.", "caveats": ["The potential feels no long-range field, and it sets where the ions near the interface end up, and so the interface's dipole. Melting eight pairs again in r²SCAN moved their mean barriers by up to 0.7 eV, and the standard errors leave that out.", "A stack has a gap if r²SCAN gives it over 0.3 eV at its one k-point. The others are averaged in, and the mean is unsound if they are the majority.", "The learned potential treated Pr as La. DFT has Pr with its 4f shell in the core, so the edges leave out any 4f levels.", "By our own rule, a cell is partly crystallised if its cations' strongest Bragg peak is over half a perfect crystal's. Glassy ones have 0.15 to 0.4 of it, and some lie between.", "The hybrid's gaps of these glasses can miss those of real films by about 2 eV either way. Silica's is 9.9 eV against a measured 8.9 (Afanas'ev and Stesmans, 2000)."], "this_stack": {"electron_barrier_ev": 2.343, "hole_barrier_ev": 1.978, "r2scan_gap_at_one_k_point_ev": 1.382}, "mean_of_all_stacks": {"electron_barrier_ev": 2.492, "hole_barrier_ev": 1.83, "percent_with_a_gap": 100.0}, "partly_crystallised": false, "strongest_bragg_peak_of_the_cations": 0.211, "mean_atom_of_the_channel_faces": {"bonds_to_insulator_anions": 2.062, "bonds_to_insulator_cations": 0.0, "bonds_along_the_face": 0.0, "share_with_under_four_bonds": 0.062}, "largest_force_left_ev_angstrom": 0.068, "quench_ps": 13.8, "structure_from_learned_potential": {"lattice_angstrom": [[11.782, 0.0, 0.0], [0.0, 11.782, 0.0], [0.0, 0.0, 34.396]], "sites_fractional": [["Ga", 0.0096, 0.0002, 0.4227], ["In", 0.2347, 0.2062, 0.4191], ["Ga", 0.0039, 0.4909, 0.4239], ["In", 0.1941, 0.7257, 0.4478], ["Ga", 0.4975, 0.0003, 0.4274], ["In", 0.7926, 0.2704, 0.4454], ["Ga", 0.5184, 0.5048, 0.4191], ["In", 0.7607, 0.7078, 0.434], ["As", 0.1235, 0.3675, 0.384], ["As", 0.3957, 0.1165, 0.38], ["As", 0.1216, 0.8581, 0.3872], ["As", 0.3757, 0.6365, 0.3926], ["As", 0.6304, 0.3584, 0.387], ["As", 0.8823, 0.1345, 0.3884], ["As", 0.6273, 0.8628, 0.3932], ["As", 0.8885, 0.6146, 0.3826], ["Ga", 0.9969, 0.2488, 0.342], ["In", 0.2469, 0.9911, 0.3421], ["Ga", 0.0015, 0.7501, 0.342], ["In", 0.2579, 0.5069, 0.3436], ["Ga", 0.5073, 0.2561, 0.3412], ["In", 0.7496, 0.0006, 0.3452], ["Ga", 0.4987, 0.7481, 0.3455], ["In", 0.7433, 0.4922, 0.3415], ["As", 0.1151, 0.125, 0.2997], ["As", 0.385, 0.375, 0.2997], ["As", 0.1151, 0.625, 0.2997], ["As", 0.385, 0.875, 0.2997], ["As", 0.6151, 0.125, 0.2997], ["As", 0.885, 0.375, 0.2997], ["As", 0.6151, 0.625, 0.2997], ["As", 0.885, 0.875, 0.2997], ["Ga", 0.0, 0.0, 0.2569], ["In", 0.25, 0.25, 0.2569], ["Ga", 0.0, 0.5, 0.2569], ["In", 0.25, 0.75, 0.2569], ["Ga", 0.5, 0.0, 0.2569], ["In", 0.75, 0.25, 0.2569], ["Ga", 0.5, 0.5, 0.2569], ["In", 0.75, 0.75, 0.2569], ["As", 0.1151, 0.375, 0.2141], ["As", 0.385, 0.125, 0.2141], ["As", 0.1151, 0.875, 0.2141], ["As", 0.385, 0.625, 0.2141], ["As", 0.6151, 0.375, 0.2141], ["As", 0.885, 0.125, 0.2141], ["As", 0.6151, 0.875, 0.2141], ["As", 0.885, 0.625, 0.2141], ["Ga", 0.0, 0.25, 0.1713], ["In", 0.25, 0.0, 0.1713], ["Ga", 0.0, 0.75, 0.1713], ["In", 0.25, 0.5, 0.1713], ["Ga", 0.5, 0.25, 0.1713], ["In", 0.75, 0.0, 0.1713], ["Ga", 0.5, 0.75, 0.1713], ["In", 0.75, 0.5, 0.1713], ["As", 0.1151, 0.125, 0.1284], ["As", 0.385, 0.375, 0.1284], ["As", 0.1151, 0.625, 0.1284], ["As", 0.385, 0.875, 0.1284], ["As", 0.6151, 0.125, 0.1284], ["As", 0.885, 0.375, 0.1284], ["As", 0.6151, 0.625, 0.1284], ["As", 0.885, 0.875, 0.1284], ["Ga", 0.9988, 0.0045, 0.0853], ["In", 0.2479, 0.2543, 0.0848], ["Ga", 0.9936, 0.5045, 0.0871], ["In", 0.2503, 0.7542, 0.0862], ["Ga", 0.5013, 0.0024, 0.0858], ["In", 0.7492, 0.2517, 0.0852], ["Ga", 0.4965, 0.5036, 0.0879], ["In", 0.7454, 0.7553, 0.0866], ["As", 0.1058, 0.3833, 0.0437], ["As", 0.3868, 0.1302, 0.0399], ["As", 0.1254, 0.8883, 0.042], ["As", 0.3822, 0.6244, 0.0442], ["As", 0.6279, 0.4035, 0.0442], ["As", 0.8781, 0.1225, 0.0404], ["As", 0.6177, 0.8845, 0.0426], ["As", 0.8795, 0.6287, 0.0442], ["Ga", 0.9965, 0.2525, 0.0019], ["In", 0.2255, 0.0376, 0.9947], ["Ga", 0.0033, 0.7529, 0.0067], ["In", 0.2173, 0.5307, 0.0034], ["Ga", 0.5149, 0.2692, 0.0106], ["In", 0.7877, 0.9591, 0.9976], ["Ga", 0.5027, 0.7498, 0.0045], ["In", 0.7209, 0.5599, 0.9953], ["Pr", 0.2112, 0.331, 0.8316], ["O", 0.3515, 0.8083, 0.6294], ["O", 0.3118, 0.6191, 0.6882], ["O", 0.5379, 0.2712, 0.9597], ["O", 0.3715, 0.0709, 0.617], ["Pr", 0.6092, 0.0958, 0.8279], ["O", 0.0334, 0.7047, 0.5435], ["O", 0.1181, 0.0914, 0.4482], ["O", 0.4207, 0.8242, 0.9665], ["O", 0.3914, 0.9236, 0.4571], ["O", 0.9144, 0.8444, 0.9761], ["Pr", 0.7083, 0.3107, 0.9076], ["Pr", 0.9196, 0.1101, 0.5666], ["O", 0.5694, 0.9089, 0.8045], ["O", 0.6155, 0.8681, 0.5224], ["O", 0.3579, 0.8583, 0.541], ["O", 0.7149, 0.876, 0.7381], ["O", 0.7153, 0.28, 0.8322], ["Pr", 0.9615, 0.5269, 0.5209], ["O", 0.2845, 0.243, 0.4754], ["Pr", 0.9118, 0.8828, 0.9067], ["O", 0.1352, 0.8505, 0.4899], ["O", 0.07, 0.0353, 0.7482], ["O", 0.1196, 0.8403, 0.9003], ["O", 0.4858, 0.6846, 0.7793], ["O", 0.8383, 0.7231, 0.4898], ["O", 0.6955, 0.5401, 0.8172], ["Pr", 0.4235, 0.1621, 0.9191], ["O", 0.9198, 0.9163, 0.4563], ["O", 0.1443, 0.6361, 0.7808], ["Hf", 0.2224, 0.7657, 0.6691], ["Pr", 0.2363, 0.7169, 0.565], ["O", 0.7423, 0.8165, 0.8729], ["O", 0.7496, 0.1755, 0.5958], ["Pr", 0.727, 0.8157, 0.669], ["O", 0.6139, 0.7877, 0.611], ["Pr", 0.4404, 0.7776, 0.8382], ["O", 0.0998, 0.6565, 0.9789], ["O", 0.5727, 0.7151, 0.6998], ["O", 0.531, 0.684, 0.8885], ["O", 0.0681, 0.4403, 0.6983], ["Pr", 0.8572, 0.394, 0.8112], ["O", 0.3671, 0.58, 0.5883], ["O", 0.7542, 0.0148, 0.6699], ["O", 0.2238, 0.2156, 0.6879], ["Pr", 0.9578, 0.6406, 0.6355], ["Hf", 0.6182, 0.4889, 0.4998], ["O", 0.3625, 0.3423, 0.6222], ["Pr", 0.1448, 0.8578, 0.7614], ["O", 0.2815, 0.6735, 0.8785], ["O", 0.6212, 0.6926, 0.9747], ["O", 0.7747, 0.5063, 0.9425], ["Pr", 0.5535, 0.4, 0.8144], ["O", 0.3286, 0.3007, 0.8894], ["Pr", 0.2733, 0.4576, 0.4879], ["O", 0.1136, 0.1664, 0.9826], ["O", 0.7656, 0.5205, 0.5223], ["Pr", 0.2785, 0.2042, 0.5787], ["O", 0.8531, 0.1492, 0.4897], ["O", 0.0282, 0.2834, 0.7913], ["Pr", 0.0517, 0.2474, 0.723], ["O", 0.9534, 0.3105, 0.9541], ["Pr", 0.9736, 0.4961, 0.9225], ["O", 0.9218, 0.3085, 0.5489], ["Pr", 0.0892, 0.2022, 0.9146], ["Pr", 0.2333, 0.9738, 0.8699], ["O", 0.6626, 0.2409, 0.6909], ["Pr", 0.7203, 0.6061, 0.8812], ["O", 0.8855, 0.16, 0.7079], ["O", 0.8506, 0.5748, 0.588], ["O", 0.3203, 0.3975, 0.7319], ["O", 0.8781, 0.9257, 0.5379], ["O", 0.5911, 0.1583, 0.8884], ["Hf", 0.9711, 0.824, 0.5058], ["O", 0.4924, 0.0543, 0.7172], ["Pr", 0.2438, 0.4293, 0.6706], ["Pr", 0.7921, 0.8496, 0.8049], ["O", 0.0751, 0.7539, 0.7044], ["O", 0.1703, 0.1455, 0.8463], ["O", 0.8619, 0.6856, 0.7789], ["Pr", 0.7449, 0.9869, 0.4836], ["Pr", 0.3119, 0.0423, 0.6776], ["O", 0.6226, 0.5991, 0.4502], ["Pr", 0.7636, 0.3803, 0.5788], ["O", 0.9519, 0.1142, 0.6325], ["O", 0.5836, 0.0869, 0.4613], ["Pr", 0.4716, 0.763, 0.4894], ["O", 0.1183, 0.4101, 0.5207], ["Pr", 0.4891, 0.2399, 0.496], ["O", 0.4028, 0.1024, 0.5381], ["Pr", 0.5832, 0.8576, 0.9223], ["Pr", 0.4728, 0.2667, 0.724], ["Pr", 0.3324, 0.5733, 0.7589], ["O", 0.0889, 0.5806, 0.4582], ["O", 0.2532, 0.0512, 0.9348], ["O", 0.6674, 0.3315, 0.48], ["O", 0.8455, 0.4328, 0.8762], ["Pr", 0.0414, 0.2468, 0.4943], ["O", 0.3039, 0.8522, 0.7187], ["Pr", 0.9897, 0.0867, 0.8145], ["Pr", 0.5003, 0.8631, 0.7412], ["O", 0.2579, 0.8489, 0.8178], ["Hf", 0.4517, 0.4367, 0.5852], ["O", 0.358, 0.3561, 0.5423], ["O", 0.5571, 0.6255, 0.5309], ["O", 0.8237, 0.4566, 0.747], ["O", 0.1513, 0.6697, 0.6266], ["Hf", 0.7982, 0.1799, 0.6518], ["O", 0.8182, 0.6256, 0.688], ["O", 0.162, 0.9297, 0.6581], ["O", 0.9247, 0.3957, 0.4583], ["O", 0.5666, 0.4442, 0.7431], ["O", 0.5091, 0.22, 0.7865], ["O", 0.0943, 0.3859, 0.8802], ["Pr", 0.7187, 0.7151, 0.5552], ["O", 0.2929, 0.5476, 0.9503], ["O", 0.2964, 0.6599, 0.4952], ["O", 0.4344, 0.9489, 0.8816], ["Pr", 0.9818, 0.5915, 0.736], ["O", 0.7385, 0.9648, 0.941], ["O", 0.0009, 0.8812, 0.8205], ["O", 0.9444, 0.6652, 0.8873], ["Pr", 0.7137, 0.0781, 0.7322], ["Pr", 0.7147, 0.4393, 0.6863], ["O", 0.5768, 0.3841, 0.5472], ["O", 0.9031, 0.8229, 0.6398], ["O", 0.976, 0.0669, 0.886], ["Pr", 0.9834, 0.9687, 0.676], ["Pr", 0.4794, 0.9476, 0.5809], ["O", 0.4658, 0.4414, 0.4671], ["Pr", 0.2569, 0.0097, 0.4981], ["O", 0.1222, 0.1199, 0.5416], ["O", 0.3629, 0.4705, 0.8242], ["Pr", 0.2518, 0.7459, 0.9403], ["Pr", 0.6802, 0.618, 0.7551], ["O", 0.5818, 0.4368, 0.8843], ["O", 0.8279, 0.3497, 0.6449], ["Pr", 0.3948, 0.5043, 0.8955], ["Pr", 0.4807, 0.662, 0.6423], ["O", 0.5764, 0.4819, 0.6259], ["Pr", 0.1004, 0.7057, 0.8459], ["O", 0.7948, 0.0509, 0.7984]]}, "structure_after_r2scan": {"lattice_angstrom": [[11.782, 0.0, 0.0], [0.0, 11.782, 0.0], [0.0, 0.0, 34.396]], "sites_fractional": [["Ga", 0.0047, 0.996, 0.4236], ["In", 0.2301, 0.2028, 0.4202], ["Ga", 0.0023, 0.4859, 0.4236], ["In", 0.1913, 0.7198, 0.4483], ["Ga", 0.4924, 0.9984, 0.4285], ["In", 0.7884, 0.2691, 0.4477], ["Ga", 0.5131, 0.5021, 0.4204], ["In", 0.7546, 0.7033, 0.4359], ["As", 0.1211, 0.3633, 0.383], ["As", 0.3928, 0.1168, 0.3804], ["As", 0.119, 0.8552, 0.3875], ["As", 0.3746, 0.636, 0.3924], ["As", 0.6277, 0.3575, 0.3877], ["As", 0.8805, 0.1349, 0.3889], ["As", 0.6247, 0.8612, 0.3934], ["As", 0.8861, 0.6148, 0.3835], ["Ga", 0.9944, 0.2458, 0.3421], ["In", 0.245, 0.9888, 0.3431], ["Ga", 0.9995, 0.7489, 0.3425], ["In", 0.2564, 0.505, 0.3444], ["Ga", 0.5058, 0.2554, 0.3419], ["In", 0.749, 0.9994, 0.3465], ["Ga", 0.4979, 0.7475, 0.346], ["In", 0.7426, 0.4915, 0.3426], ["As", 0.1151, 0.125, 0.2997], ["As", 0.385, 0.375, 0.2997], ["As", 0.1151, 0.625, 0.2997], ["As", 0.385, 0.875, 0.2997], ["As", 0.6151, 0.125, 0.2997], ["As", 0.885, 0.375, 0.2997], ["As", 0.6151, 0.625, 0.2997], ["As", 0.885, 0.875, 0.2997], ["Ga", 0.0, 0.0, 0.2569], ["In", 0.25, 0.25, 0.2569], ["Ga", 0.0, 0.5, 0.2569], ["In", 0.25, 0.75, 0.2569], ["Ga", 0.5, 0.0, 0.2569], ["In", 0.75, 0.25, 0.2569], ["Ga", 0.5, 0.5, 0.2569], ["In", 0.75, 0.75, 0.2569], ["As", 0.1151, 0.375, 0.2141], ["As", 0.385, 0.125, 0.2141], ["As", 0.1151, 0.875, 0.2141], ["As", 0.385, 0.625, 0.2141], ["As", 0.6151, 0.375, 0.2141], ["As", 0.885, 0.125, 0.2141], ["As", 0.6151, 0.875, 0.2141], ["As", 0.885, 0.625, 0.2141], ["Ga", 0.0, 0.25, 0.1713], ["In", 0.25, 0.0, 0.1713], ["Ga", 0.0, 0.75, 0.1713], ["In", 0.25, 0.5, 0.1713], ["Ga", 0.5, 0.25, 0.1713], ["In", 0.75, 0.0, 0.1713], ["Ga", 0.5, 0.75, 0.1713], ["In", 0.75, 0.5, 0.1713], ["As", 0.1151, 0.125, 0.1284], ["As", 0.385, 0.375, 0.1284], ["As", 0.1151, 0.625, 0.1284], ["As", 0.385, 0.875, 0.1284], ["As", 0.6151, 0.125, 0.1284], ["As", 0.885, 0.375, 0.1284], ["As", 0.6151, 0.625, 0.1284], ["As", 0.885, 0.875, 0.1284], ["Ga", 0.9982, 0.004, 0.0841], ["In", 0.2465, 0.2543, 0.0836], ["Ga", 0.9937, 0.5037, 0.0855], ["In", 0.2495, 0.7547, 0.0851], ["Ga", 0.5004, 0.003, 0.085], ["In", 0.7487, 0.251, 0.0843], ["Ga", 0.4965, 0.5032, 0.087], ["In", 0.7459, 0.754, 0.0855], ["As", 0.1006, 0.3789, 0.041], ["As", 0.3836, 0.1286, 0.0378], ["As", 0.1239, 0.8879, 0.0401], ["As", 0.3783, 0.6202, 0.0432], ["As", 0.6273, 0.4027, 0.0424], ["As", 0.8717, 0.116, 0.039], ["As", 0.6137, 0.8813, 0.0419], ["As", 0.8772, 0.6258, 0.0418], ["Ga", 0.985, 0.2474, 0.9989], ["In", 0.2196, 0.0389, 0.9913], ["Ga", 0.0046, 0.7493, 0.0043], ["In", 0.2169, 0.5242, 0.0003], ["Ga", 0.5105, 0.2706, 0.0084], ["In", 0.7838, 0.948, 0.9948], ["Ga", 0.4959, 0.7478, 0.0033], ["In", 0.7157, 0.5585, 0.9915], ["Pr", 0.1955, 0.3239, 0.8291], ["O", 0.3337, 0.7983, 0.6235], ["O", 0.3001, 0.6218, 0.6866], ["O", 0.5288, 0.2729, 0.9574], ["O", 0.345, 0.0651, 0.6224], ["Pr", 0.611, 0.0915, 0.8264], ["O", 0.0362, 0.7016, 0.5405], ["O", 0.1125, 0.0897, 0.4487], ["O", 0.4124, 0.8176, 0.9648], ["O", 0.384, 0.9215, 0.4565], ["O", 0.9151, 0.8396, 0.9736], ["Pr", 0.6975, 0.31, 0.9034], ["Pr", 0.9109, 0.1053, 0.565], ["O", 0.5566, 0.9083, 0.8024], ["O", 0.6228, 0.8526, 0.5171], ["O", 0.345, 0.8533, 0.5395], ["O", 0.696, 0.8753, 0.736], ["O", 0.707, 0.2724, 0.8324], ["Pr", 0.953, 0.5272, 0.5214], ["O", 0.2773, 0.2405, 0.4765], ["Pr", 0.9028, 0.8715, 0.9034], ["O", 0.1269, 0.8514, 0.4857], ["O", 0.0581, 0.0178, 0.7438], ["O", 0.1142, 0.8335, 0.8992], ["O", 0.4677, 0.6853, 0.7755], ["O", 0.8424, 0.7089, 0.49], ["O", 0.6874, 0.5243, 0.8108], ["Pr", 0.4175, 0.1617, 0.9164], ["O", 0.908, 0.9074, 0.4538], ["O", 0.128, 0.6274, 0.7791], ["Hf", 0.2066, 0.767, 0.667], ["Pr", 0.23, 0.7065, 0.5659], ["O", 0.7333, 0.8082, 0.8681], ["O", 0.735, 0.1724, 0.5917], ["Pr", 0.7091, 0.8147, 0.6672], ["O", 0.5954, 0.7845, 0.6097], ["Pr", 0.43, 0.776, 0.8352], ["O", 0.1009, 0.6517, 0.9768], ["O", 0.5498, 0.7241, 0.6978], ["O", 0.5234, 0.6768, 0.8844], ["O", 0.0411, 0.4714, 0.6863], ["Pr", 0.8459, 0.382, 0.808], ["O", 0.3515, 0.5622, 0.5907], ["O", 0.7229, 0.0101, 0.6668], ["O", 0.1693, 0.2326, 0.6817], ["Pr", 0.9478, 0.6288, 0.6386], ["Hf", 0.6075, 0.4827, 0.5012], ["O", 0.3586, 0.3317, 0.6258], ["Pr", 0.1339, 0.8466, 0.7596], ["O", 0.2729, 0.6618, 0.8737], ["O", 0.6144, 0.6919, 0.9732], ["O", 0.7628, 0.5031, 0.9381], ["Pr", 0.5467, 0.3883, 0.8086], ["O", 0.3318, 0.2959, 0.8814], ["Pr", 0.2695, 0.4546, 0.4924], ["O", 0.1005, 0.1609, 0.9796], ["O", 0.755, 0.515, 0.5226], ["Pr", 0.267, 0.1972, 0.581], ["O", 0.8525, 0.1459, 0.4891], ["O", 0.0176, 0.2793, 0.7873], ["Pr", 1.0, 0.2832, 0.7155], ["O", 0.9362, 0.3012, 0.9512], ["Pr", 0.9622, 0.4876, 0.9195], ["O", 0.9148, 0.303, 0.5478], ["Pr", 0.0708, 0.1902, 0.9113], ["Pr", 0.2236, 0.9686, 0.8688], ["O", 0.6454, 0.2364, 0.6859], ["Pr", 0.7131, 0.598, 0.8744], ["O", 0.8644, 0.1468, 0.7056], ["O", 0.8528, 0.5663, 0.5863], ["O", 0.3146, 0.3963, 0.725], ["O", 0.874, 0.9234, 0.536], ["O", 0.5881, 0.1444, 0.8884], ["Hf", 0.9671, 0.8195, 0.5047], ["O", 0.455, 0.0602, 0.7142], ["Pr", 0.2259, 0.4331, 0.6667], ["Pr", 0.7811, 0.8497, 0.8019], ["O", 0.0622, 0.7493, 0.7031], ["O", 0.1592, 0.1373, 0.8429], ["O", 0.8341, 0.6805, 0.7761], ["Pr", 0.7406, 0.9839, 0.4831], ["Pr", 0.2683, 0.0569, 0.6827], ["O", 0.6135, 0.5977, 0.4518], ["Pr", 0.76, 0.3753, 0.5783], ["O", 0.9306, 0.1, 0.6306], ["O", 0.5751, 0.0847, 0.4631], ["Pr", 0.4635, 0.7619, 0.4911], ["O", 0.1103, 0.4095, 0.5234], ["Pr", 0.4806, 0.2352, 0.4999], ["O", 0.391, 0.0957, 0.5414], ["Pr", 0.5737, 0.8451, 0.9193], ["Pr", 0.4692, 0.2667, 0.7163], ["Pr", 0.3161, 0.5674, 0.7565], ["O", 0.0925, 0.5707, 0.4572], ["O", 0.2435, 0.0604, 0.9312], ["O", 0.6583, 0.3257, 0.4808], ["O", 0.8398, 0.4291, 0.8727], ["Pr", 0.0389, 0.2465, 0.4958], ["O", 0.2872, 0.8566, 0.7157], ["Pr", 0.9868, 0.0791, 0.8071], ["Pr", 0.4792, 0.8696, 0.7386], ["O", 0.2489, 0.8446, 0.8159], ["Hf", 0.4459, 0.4254, 0.5882], ["O", 0.3519, 0.3478, 0.5444], ["O", 0.5448, 0.6177, 0.5326], ["O", 0.8498, 0.4219, 0.7396], ["O", 0.1356, 0.6662, 0.6258], ["Hf", 0.7772, 0.1671, 0.6478], ["O", 0.7917, 0.6211, 0.6904], ["O", 0.1444, 0.9273, 0.656], ["O", 0.9225, 0.3935, 0.4584], ["O", 0.5695, 0.4433, 0.7382], ["O", 0.5399, 0.2074, 0.7763], ["O", 0.084, 0.3745, 0.8797], ["Pr", 0.7074, 0.7072, 0.5552], ["O", 0.2909, 0.5363, 0.9467], ["O", 0.2908, 0.6537, 0.4958], ["O", 0.4209, 0.9355, 0.8819], ["Pr", 0.9644, 0.5951, 0.7358], ["O", 0.7337, 0.9463, 0.9386], ["O", 0.9902, 0.8706, 0.8161], ["O", 0.9369, 0.6594, 0.8846], ["Pr", 0.6938, 0.0783, 0.7309], ["Pr", 0.7132, 0.4318, 0.6849], ["O", 0.57, 0.3755, 0.5485], ["O", 0.888, 0.8123, 0.6423], ["O", 0.9649, 0.0532, 0.8816], ["Pr", 0.9658, 0.9649, 0.6773], ["Pr", 0.4485, 0.9368, 0.5876], ["O", 0.4581, 0.4339, 0.4669], ["Pr", 0.2499, 0.0054, 0.4993], ["O", 0.1139, 0.1157, 0.5421], ["O", 0.3536, 0.4575, 0.8168], ["Pr", 0.2503, 0.7327, 0.9364], ["Pr", 0.6539, 0.6255, 0.7509], ["O", 0.5721, 0.4336, 0.8784], ["O", 0.826, 0.3354, 0.6441], ["Pr", 0.3864, 0.4964, 0.8888], ["Pr", 0.466, 0.6559, 0.6422], ["O", 0.5704, 0.4811, 0.6272], ["Pr", 0.0927, 0.7034, 0.8444], ["O", 0.7888, 0.0508, 0.7948]]}, "definitions": "The barrier for holes is the channel's valence edge less the insulator's, and that for electrons is the insulator's conduction edge less the channel's. By our own rule, the glass's valence edge passes over one filled level for every 20 anions, which in oxides usually puts it 0.2 to 0.7 eV under the highest, and with nitrogen can put it further. Its conduction edge passes over up to as many empty levels that are spread over fewer than ten atoms.", "run_times": ["r²SCAN and HSE06 on the channel's crystal in our DFT code (8 atoms): 279 s on 16 vCPUs (AMD EPYC).", "melt, quench and vibrations of the glass with PET-MAD, 6 runs (97 atoms): 2,466 to 2,612 s each on 4 vCPUs (AMD EPYC).", "r²SCAN relaxation of the glass in our DFT code, 6 runs (97 atoms): 261 to 1,078 s each on 16 vCPUs (AMD EPYC, Intel Xeon).", "levels of the glass in our DFT code, once with HSE06 and twice with dielectric-dependent PBE0, 6 runs (97 atoms): 232 to 570 s each on 16 vCPUs (AMD EPYC, Intel Xeon).", "melt and quench of the insulator on the channel with PET-MAD, 10 runs (230 atoms): 628 to 1,775 s each on 16 vCPUs (AMD EPYC, Intel Xeon).", "r²SCAN relaxation of the stack in our DFT code, 10 runs (230 atoms): 394 to 1,621 s each on 16 vCPUs (AMD EPYC, Intel Xeon)."]}